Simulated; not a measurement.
{"formula": "SrPtAs2", "space_group": "Cmcm", "property": "orbital make-up of the electronic states", "method": {"name": "r²SCAN, with Löwdin's projections of the states", "program": "our DFT code", "known_error": "In our tests on 61 crystals, our DFT code and VASP agreed within 0.05 eV on a centre and 1 point on a share nine times in ten, but another choice of orbitals often changes a share by 10 to 60% of itself, and typically moves a centre by 0.1 eV, or by 0.3 for an early metal's d and 0.7 for a metal's p."}, "notes": ["Our DFT code projects the states on free atoms' orbitals, made orthogonal by Löwdin's method, and our own script averages over energy, so counts and shares are approximate.", "A shell's centre is the mean energy of the middle 80% of its filled states, over all its element's atoms, and its marks are the means around their 10% and 90% points. Its count includes its share of the bonds, so a formally empty shell has one too.", "Energies are from the Fermi level, and states are counted down to −12 eV, or −17 for As 4s and As 4p. A shell may have gaps between its marks, so its centre is a mean and needn't be a level. Weight in a distant band can pull a mark far out, and the centre too.", "Densities of states are of both spins, and are converged to about 5%, except beside narrow peaks and in dips. Those at the Fermi level are averaged over about 0.1 eV, so beside a steep edge they take in its tail.", "The rest of the states lies in shells that aren't named, such as most elements' outer s, or in no orbital, as between the atoms. Most metals' empty p shells aren't projected on, so their neighbours' counts and shares take in part of that weight.", "The empty d shell of Sr is projected on for the shares, and not for the counts.", "The d shell of Sr is wide enough to take in part of the neighbours' states, so its weight at the Fermi level can be too high.", "These states are calculated without spin–orbit coupling, which would split Pt 5d."], "values": {"filled_shells": {"Pt 5d": {"electrons_per_atom": 8.9, "centre_eV": -3.92, "lower_mark_eV": -5.8, "upper_mark_eV": -1.7}, "As 4s": {"electrons_per_atom": 1.8, "centre_eV": -11.25, "lower_mark_eV": -13.0, "upper_mark_eV": -4.5}, "As 4p": {"electrons_per_atom": 3.8, "centre_eV": -3.63, "lower_mark_eV": -6.7, "upper_mark_eV": -0.8}}, "states_at_the_fermi_level_per_eV_per_atom": 0.29, "mean_states_per_eV_per_atom_in_ranges_from_the_fermi_level": {"−1.5 to 0 eV": 0.44, "−0.3 to 0 eV": 0.33, "0 to 0.3 eV": 0.3, "0 to 1.5 eV": 0.31}, "shares_at_the_fermi_level_percent": {"As 4p": 54, "Pt 5d": 21, "Sr 4d": 12, "As 4s": 6, "the rest": 7}, "states_at_the_fermi_level_per_eV_per_atom_of_its_element": {"Sr 4d": 0.14, "Pt 5d": 0.24, "As 4s": 0.036, "As 4p": 0.31}}, "structure": {"cell": {"a": 4.503, "b": 16.788, "c": 4.677}, "sites": [["Sr", "4c", 0, 0.1055, 0.25], ["Pt", "4c", 0, 0.3151, 0.25], ["As", "4c", 0, 0.4646, 0.25], ["As", "4c", 0, 0.7461, 0.25]], "relaxed_in": "r²SCAN", "starting_structure": "a calculated one from the Alexandria database"}, "ground_state": {"method": "r²SCAN", "program": "our DFT code", "energy_above_hull_meV_per_atom": 66, "magnetic_order": "none"}, "notes_on_the_results": {"notes": ["Within 1.5 eV of the Fermi level the density of states, per eV and atom and averaged over about 0.1 eV, is highest (0.66) at the lower end of that range. Within 1.5 eV of the Fermi level it is lowest (0.27) at +0.35 eV."]}, "run_times": {"this_property": ["Our DFT code, r²SCAN single point with density of states, 2 runs (8 atoms, 8×8×8 k-mesh, 3,150-point k-mesh for the density of states): 30 to 35 s each on 16 vCPUs (AMD EPYC).", "Of these, the runs added for the analysis of the shells (methods run: r²SCAN) used 8.0 vCPU-minutes.", "Of these, the runs added for the analysis of the Fermi level (methods run: r²SCAN) used 9.3 vCPU-minutes.", "A calculation may also rest on runs that weren't added for it."]}}